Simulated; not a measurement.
{"formula": "Eu2Ge2Se5", "space_group": "P2_1/c", "property": "a calculation that gave no result", "of": {"calculation": "magnetocrystalline anisotropy", "settings": {"functional": "r2SCAN", "self-consistent": true}}, "method": {"name": "magnetocrystalline anisotropy, for the crystal as relaxed in r²SCAN+rVV10", "program": "dft"}, "notes": ["The remaining notes are on the crystal's structure and ground state.", "r²SCAN can make the volume of a compound of divalent Eu 5% too small.", "r²SCAN puts europium's filled 4f states too high, so the real gap may be much wider than r²SCAN's.", "r²SCAN+rVV10 can choose the wrong magnetic order, or give one to a crystal that really has none."], "caution": "The crystal's structure or ground state is in some doubt; see the notes after the results.", "structure": {"cell": {"a": 8.35, "b": 12.211, "c": 11.892, "beta": 130.62}, "sites": [["Eu", "4e", 0.0153, 0.1625, 0.4746], ["Eu", "4e", 0.4688, 0.6951, 0.5199], ["Ge", "4e", 0.1555, 0.0491, 0.1676], ["Ge", "4e", 0.4861, 0.0202, 0.6865], ["Se", "4e", 0.0589, 0.2058, 0.2249], ["Se", "4e", 0.1024, 0.0945, 0.944], ["Se", "4e", 0.2524, 0.5614, 0.9538], ["Se", "4e", 0.3137, 0.5072, 0.2824], ["Se", "4e", 0.4799, 0.7154, 0.789]], "relaxed_in": "r²SCAN+rVV10", "starting_structure": "a measured one from the Crystallography Open Database"}, "ground_state": {"method": "r²SCAN+rVV10", "program": "dft", "energy_above_hull_meV_per_atom": 0, "magnetic_order": "antiferromagnetic", "kind_of_order_is_decided_in_this_method": false}, "notes_on_the_results": {"notes": ["The anisotropy is not settled, since the spins' response to spin–orbit coupling comes out unstable. An unstable response may be the method's fault, or the calculated collinear order may be no minimum.", "The remaining notes are on the crystal's structure and ground state.", "Learned potentials relaxed some other structures of this formula and put them higher, and DFT didn't calculate them, so one may still be lower.", "The magnetic order is undecided, since the lowest states are too close to rank with confidence."]}, "run_times": {"this_calculation": ["r²SCAN single point with force-theorem magnetic anisotropy, stopped by an error, 2 runs (36 atoms, 24 k-points, spin-polarised): 6.0 to 9.7 min each on 16 vCPUs (AMD EPYC).", "r²SCAN single point with force-theorem magnetic anisotropy, stopped by an error (36 atoms, 24 k-points, spin-polarised): 7.8 min on 32 vCPUs (AMD EPYC).", "Together these used 8.3 vCPU-hours."]}}